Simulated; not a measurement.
{"formula": "Sc2Sb", "space_group": "P4/nmm", "property": "surface energy and work function", "of": {"face": "(1 0 0)", "termination": "Sc2Sb, with Sc2Sb at 2.11 Å beneath it as cut"}, "method": {"name": "r²SCAN on a slab", "program": "dft", "known_error": "In our r²SCAN tests on four faces of Fe and Ni, work functions were 0.25 to 1.0 eV too low, and Fe's mean surface energy matched measurement; other magnets' are untested."}, "notes": ["The slab was started in the crystal's magnetic order, and no other was tried at the face.", "The surface stress is rough: in our test on one face of a metal, it went from 0.8 to 1.9 N/m with the mesh and the thickness.", "The moments are sizes, for each element's outermost atoms, however deep those lie. Each is within a sphere whose radius is about 0.4 of its atom's shortest bond, so a change in that bond at the face changes the value by that alone.", "The cut breaks 18.2 Sc–Sb (3.03 to 3.04 Å) and 12.1 Sc–Sc (2.98 to 3.43 Å) bonds per nm², for the two new faces together.", "The slab is bare and stoichiometric. A learned potential (PET-OMat) chose its cut and starting positions, from which r²SCAN relaxed it. A reconstruction may have been missed, and no other thickness was tried.", "The values leave out spin–orbit coupling.", "The remaining notes are on the crystal's structure and ground state.", "r²SCAN can give a metal moments that are too large, or that the real one lacks, and can choose the wrong order."], "caution": "The crystal's structure or ground state is in some doubt; see the notes after the results.", "structure": {"origin_choice": 2, "cell": {"a": 4.219, "c": 7.834}, "sites": [["Sc", "2a", 0.75, 0.25, 0], ["Sc", "2c", 0.25, 0.25, 0.3446], ["Sb", "2c", 0.25, 0.25, 0.7199]], "relaxed_in": "r²SCAN", "starting_structure": "a measured one from the Crystallography Open Database", "slab": {"atoms": 18, "thickness_A": 12.7, "surface_cell": {"a": 4.22, "b": 7.83, "gamma": 90.0}}}, "values": {"surface_energy_J_per_m2": 1.18, "work_function_eV": 3.53, "tensile_surface_stress_averaged_over_directions_N_per_m": 1.5, "outer_atoms_move_out_from_slab_middle_A": {"Sc": {"least": -0.14, "greatest": 0.13}, "Sb": 0.0}, "moment_within_spheres_of_topmost_atoms_μB": {"Sc": 0.3}, "their_moment_within_spheres_in_the_crystal_μB": {"Sc": {"least": 0.02, "greatest": 0.32}}}, "ground_state": {"method": "r²SCAN", "program": "dft", "energy_above_hull_meV_per_atom": 0, "magnetic_order": "ferromagnetic", "kind_of_order_is_decided_in_this_method": false}, "notes_on_the_results": {"notes": ["The remaining notes are on the crystal's structure and ground state.", "The magnetic order is undecided, since the lowest states are too close to rank with confidence."]}, "run_times": {"this_property": ["The learned potential PET-OMat, first guess at the structure, which DFT may not use (6 atoms): 7 s on 4 vCPUs (Intel Xeon).", "The learned potential PET-OMat, screening and relaxations of candidate slabs, 3 runs (at most 96 atoms): from 25 s (1 face) to 81 s (13 faces) on 16 vCPUs, summing to 2.4 min.", "r²SCAN relaxation in a fixed cell, 4 runs (spin-polarised, cell with vacuum): from 21 s (12 atoms, 81 k-points, 4 steps) to 2.7 min (24 atoms, 35 k-points, 5 steps) on 16 vCPUs, summing to 6.2 min.", "r²SCAN single point, 8 runs (spin-polarised): from 18 s (6 atoms, 1,521 k-points) to 3.7 min (24 atoms, 70 k-points, cell with vacuum) on 16 vCPUs, summing to 12 min.", "Together these used 5.5 vCPU-hours.", "These runs were for 4 cuts of its faces together."]}}